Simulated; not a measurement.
{"formula": "Ni2MnIn", "space_group": "Fm-3m", "property": "relaxed structure and ground state", "method": {"name": "BLYP", "program": "dft", "in_general": "The crystal is relaxed with density functional theory in a plane-wave PAW code, using BLYP, a GGA functional, with spin. DFT starts from a learned potential's guess (PET-MAD or PET-OMat) where that lies near the starting structure, and from the starting structure too where the guess goes far. A few collinear magnetic orders are tried wherever a moment survives, and the relaxation keeps the starting symmetry unless such an order lowers it. All this is at 0 K, for perfectly ordered crystals, without zero-point energy, spin–orbit coupling, a Hubbard U or long-range dispersion forces."}, "values": {"volume_Å3_per_atom": 14.63, "density_g_per_cm3": 8.15, "formation_energy_eV_per_atom": -0.026, "band_gap_eV": 0.0, "magnetic_order": "ferromagnetic", "net_spin_moment_μB_per_formula_unit": 4.25, "largest_atomic_spin_moment_μB": 3.58}, "structure": {"cell": {"a": 6.163}, "sites": [["Ni", "8c", 0.25, 0.25, 0.25], ["Mn", "4a", 0, 0, 0], ["In", "4b", 0.5, 0.5, 0.5]], "relaxed_in": "BLYP", "starting_structure": "a measured one from the Crystallography Open Database", "before_relaxation": {"space_group": "Fm-3m", "cell": {"a": 6.075}, "sites": [["Ni", "8c", 0.25, 0.25, 0.25], ["Mn", "4a", 0, 0, 0], ["In", "4b", 0.5, 0.5, 0.5]]}}, "measured": ["Measured at an unlisted temperature: a = 6.075 Å (Buschow et al., Journal of Magnetism and Magnetic Materials 38, 1, 1983; COD 1537968). The relaxed volume is 4.4% larger."], "notes_on_the_results": {"notes": ["Relaxed Ni₂MnIn: space group Fm-3m, 4 atoms in the primitive cell, 14.63 Å³ per atom, 8.15 g/cm³", "Neighbours: Ni has 4 In at 2.67 Å, 4 Mn at 2.67 Å and 6 Ni at 3.08 Å. Mn has 8 Ni at 2.67 Å and 6 In at 3.08 Å. In has 8 Ni at 2.67 Å and 6 Mn at 3.08 Å.", "Formation energy: −0.026 eV per atom, from ferromagnetic fcc Ni (space group Fm-3m), α-Mn (space group I-43m, taken as ferrimagnetic, unlike the real metal) and tetragonal In (space group I4/mmm).", "Magnetism: ferromagnetic, with a net moment of 4.25 μB per formula unit (μ₀M = 0.847 T). The moments within atomic spheres, whose radii are about 0.4 of each atom's shortest bond and so grow with it, are Ni 0.33, Mn 3.58 μB.", "This is the lowest state found from six collinear starts. On the structure relaxed from parallel spins, rougher runs with fewer k-points give the states these energies in meV per Mn, by the share of Mn–Mn pairs that are opposed: parallel, 0; 1/4 at 4.36 Å and half at 6.16 Å, +37; 2/3 at 4.36 Å and 1/3 at 6.16 Å, +41; half at 4.36 Å and all at 6.16 Å, +42. With each relaxed and with the full k-points, the best other state of short period lies 51 meV per Mn higher. An order that turns over less often, as with two layers up and two down, or unevenly, as with one spin in four, lies closer to parallel spins, at +37 meV per Mn in the rougher runs, but isn't counted as the best other state. The list leaves out further states, from +67 up.", "Band gap (BLYP): none, so it is a metal. The density of states at the Fermi level, averaged over about 0.1 eV, is 0.69 per eV per atom. Its spin polarisation is 33%, in favour of the minority spin."]}, "run_times": {"this_calculation": ["BLYP single point, 7 runs (spin-polarised): from 4 s (4 atoms, 6×6×6 k-mesh) to 19 s (16 atoms, 128 k-points, light settings) on 4 vCPUs, summing to 81 s.", "BLYP relaxation, 2 runs (4 atoms, spin-polarised): 10 s (9×9×9 k-mesh, 6 steps) and 14 s (15×15×15 k-mesh, 4 steps) on 4 vCPUs (AMD EPYC).", "BLYP relaxation (8 atoms, 864 k-points, spin-polarised, 6 steps): 13 s on 16 vCPUs (AMD EPYC).", "BLYP single point (4 atoms, 8×8×8 k-mesh, spin-polarised, light settings): 5 s on 4 vCPUs (Intel Xeon).", "BLYP single point (8 atoms, 864 k-points, spin-polarised): 16 s on 16 vCPUs (AMD EPYC).", "BLYP relaxation (8 atoms, 864 k-points, spin-polarised, 6 steps): 3.6 min on 16 vCPUs (AMD EPYC).", "BLYP single point with band energies (4 atoms, 15×15×15 k-mesh, bands at 132 k-points, spin-polarised): 13 s on 4 vCPUs (AMD EPYC).", "Together these used 74 vCPU-minutes."]}}